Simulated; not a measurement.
{"formula": "ScCd", "space_group": "Pm-3m", "property": "relaxed structure and formation energy", "method": {"name": "r²SCAN", "program": "dft", "known_error": "On alloys and other crystals with few anions or none in our tests, it missed measured formation enthalpies by 0.05 eV per atom and volumes by 1.5% on average. Its competing phases and elements may have used one too. Put on one zero, their energies agreed within 0.13 meV per atom in nine of ten, but about one magnetic run in fifty ended in another state."}, "notes": ["A learned potential took the relaxation's first steps, and DFT finished it. No distortion of lower symmetry was looked for, except any that an order of spins or orbitals brings, so the crystal may be unstable against one.", "The hull is built from a list of measured and predicted phases of these elements, in the same method. Most of those were relaxed by a learned potential and then loosely by DFT, which in a few left the potential's cell as it was.", "In our tests the cohesive energies of 22 transition metals missed by 0.4 eV per atom on average, and a compound carries its elements' errors in proportion.", "The states at the Fermi level are averaged over about 0.1 eV.", "The formation energy is relative to hcp Sc (ferromagnetic in r²SCAN, unlike the real metal; the moments lower it by about 40 meV per atom) and hcp Cd.", "Our list of phases has no other structure of this formula, so none was compared."], "structure": {"cell": {"a": 3.522}, "sites": [["Sc", "1a", 0, 0, 0], ["Cd", "1b", 0.5, 0.5, 0.5]], "relaxed_in": "r²SCAN", "before_relaxation": {"source": "a calculated one from the Materials Project", "space_group": "Pm-3m", "cell": {"a": 3.526}, "sites": [["Sc", "1a", 0, 0, 0], ["Cd", "1b", 0.5, 0.5, 0.5]]}}, "values": {"formation_energy_eV_per_atom": -0.325, "energy_above_hull_meV_per_atom": 0, "cohesive_energy_eV_per_atom": 2.87, "band_gap_eV": 0.0, "states_at_fermi_level_per_eV_per_atom": 0.81, "unenhanced_sommerfeld_coefficient_mJ_per_K2_per_mol_of_atoms": 1.9, "density_g_per_cm3": 5.98, "volume_Å3_per_atom": 21.84, "magnetic_order": "none", "dimensions_of_bonding": 3, "is_polar": false, "nearest_neighbours_Å": {"Sc–Cd": 3.05}, "neighbours": {"Sc": "8 Cd at 3.05 Å and 6 Sc at 3.52 Å", "Cd": "8 Sc at 3.05 Å and 6 Cd at 3.52 Å"}, "lowest_mixture_of_other_formulas": [{"formula": "Sc3Cd5", "space_group": "I4/mmm", "share_of_atoms": 0.571, "formation_energy_eV_per_atom": -0.278, "structure_is_from": "Alexandria"}, {"formula": "Sc2Cd", "space_group": "Pnma", "share_of_atoms": 0.429, "formation_energy_eV_per_atom": -0.234, "structure_is_from": "OQMD"}], "energy_above_that_mixture_meV_per_atom": -66}, "notes_on_the_results": {"notes": ["The relaxed crystal is itself among the listed phases, one from the Materials Project, and the Materials Project or the COD lists a sample in its space group.", "No lower state came from starting with parallel or opposed spins."]}, "run_times": {"relaxation_and_ground_state": ["r²SCAN single point, 10 runs: from 4 s (4 atoms, 9×9×9 k-mesh, spin-polarised, light settings) to 7 s (4 atoms, 864 k-points, spin-polarised, light settings) on 4 vCPUs (AMD EPYC), summing to 50 s.", "r²SCAN relaxation, 2 runs (2 atoms): 5 s (2,048 k-points, 4 steps) and 8 s (5,324 k-points, 2 steps) on 4 vCPUs (AMD EPYC).", "r²SCAN single point with band energies (2 atoms, 11×11×11 k-mesh, bands at 176 k-points): 5 s on 4 vCPUs (AMD EPYC).", "Together these used 4.5 vCPU-minutes."]}}